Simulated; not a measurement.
{"material": "amorphous SiO₂/largely crystalline HfO₂ with an oxide layer of 50% Dy and 50% W", "family": "dipole layers between amorphous silica and largely crystalline hafnia", "design": {"dopant": "Dy", "codopant": "W", "share": 50}, "added_cations_1e14_per_cm2": {"Dy": 3.63, "W": 3.63}, "method": "Learned potentials made this structure. NEP89 quenched the two films, and PET-MAD relaxed them, and then, with every mass set to 25 u, melted the middle of the stack at 5000 K, held it at 3200 K for 4.5 ps, cooled it to 1400 K in 9 ps and then to 100 K, and relaxed it. r²SCAN in our DFT code at 500 eV (PAW, Γ point, dipole correction) then relaxed it for up to 12 steps, towards 0.12 eV/Å. Atoms tagged 0 stayed where the potentials put them, and those tagged 2 moved as one body. The undoped stacks' and crystalline oxides' values were calculated beforehand in our DFT code, with the same PAW files. A threshold shift is the vacuum step of a blank, which is the same stack with a layer of HfO₂, less this stack's. The learned potential is poor for open 4f shells, so it melted Y in place of Dy, and only the DFT relaxation tells the two apart. There Dy is trivalent, with its 4f electrons held in the core, so their levels are left out of the gap.", "check_against_measurements": "This method missed its check: for six elements, differences between mean shifts were 0.32 V off, where 0.25 was allowed and predicting no change gives 0.44. That supports a large change's direction, and not its size. The other quantities are unchecked. Measured with Dy alone, in other stacks: about −0.25 V from a 1 nm cap, of which an unknown share reached the interface (Van Elshocht et al., Journal of Vacuum Science and Technology B 27, 209, 2009). No measured shift was compared for W.", "limits": "There is no silicon channel, gate metal or fixed charge, and the layer was put at the interface by hand. The potentials have no explicit long-range electrostatics. PET-MAD's energies favour large dipoles more than r²SCAN's do, so it probably exaggerates differences between layers. The slab's free faces can set its gap. The melt's height is fixed by an assumed volume for each oxide, which the added thickness mostly repeats.", "note": "This is one small glass. Its step scatters from glass to glass by 0.6 to 1.2 V, depending on the layer, so only the mean of many is a prediction. A state's shares are as our DFT code divides it among the atoms, and another division would give other shares.", "caution": "Some of these results are doubtful; see the notes after them.", "zero_of_the_shifts": "The blank only adds HfO₂ to HfO₂, which should shift nothing, yet its vacuum step lies 0.26 ± 0.05 V from that of the stack with no layer, for an unknown cause. So the zero of these shifts is unsure by about that much, and those from the blank were mostly more negative than the measured ones.", "threshold_shift_of_all_cells_V": {"mean": -0.297, "standard_error": 0.073, "cells": 128, "mean_from_the_stack_with_no_layer": -0.032}, "r2SCAN": {"vacuum_step_hafnia_less_silica_eV": -0.543, "slab_gap_eV": 3.188, "highest_filled_state_shares": {"O": 0.95, "Si": 0.0, "Hf": 0.05, "Dy": 0.0, "W": 0.0}, "lowest_empty_state_shares": {"O": 0.38, "Si": 0.0, "Hf": 0.03, "Dy": 0.03, "W": 0.55}, "threshold_shift_V": -1.147, "largest_force_left_eV_per_angstrom": 0.076, "dopants": {"Dy": {"effective_coordination_number": 5.63, "oxygen_bond_angstrom": 2.295, "share_of_its_oxygens_on_Si": 0.05, "share_of_its_oxygens_on_Hf": 0.57}, "W": {"effective_coordination_number": 4.07, "oxygen_bond_angstrom": 1.804, "share_of_its_oxygens_on_Si": 0.18, "share_of_its_oxygens_on_Hf": 0.35}}, "Si_O_Si_bridges": 46, "oxygens_on_one_Si": 4, "O_O_bonds": 0}, "structure_from_the_learned_potentials": {"cell_angstrom": [10.5, 10.5, 30.0], "elements": "O O O O O O O O O Si O O Si Si O Si Si Si O O O O O O O Si O O O O O Si O O O O O O O O O O Si Si Si O Si O O O Si O O O Si Si O O Si Si Si O Si O Si Si O O Si O Si Si O Hf O O O O O O O Hf Hf O O O Hf Hf O Hf O O O Hf Hf O Hf O O O Hf O O O O O O Hf O O O O Hf O O Hf O Hf Hf O O O O Hf O Hf O O O O O Hf O Hf Hf O Hf Hf O Hf O Hf O O O O O O Dy O O O W O O O Dy O W O W O Dy O W O O O O Dy", "tags": "10010001001010111010110111011000110111100011001000000010111011111011000022212112122111212112221111111212121121222111112212211211122222122122212211111111111111111111111111", "positions_angstrom": [[4.368, 2.906, 8.581], [7.977, 2.748, 6.946], [0.426, 9.484, 7.528], [1.908, 1.881, 13.152], [2.584, 2.646, 5.818], [4.185, 0.449, 6.279], [9.515, 9.741, 5.341], [1.615, 5.692, 9.941], [2.039, 4.202, 7.844], [7.746, 1.691, 8.141], [0.434, 0.081, 12.105], [6.371, 1.012, 7.684], [3.268, 1.8, 9.186], [0.568, 9.525, 5.902], [4.965, 4.06, 10.73], [5.069, 4.307, 9.155], [1.901, 5.796, 11.523], [9.56, 9.828, 8.316], [6.456, 10.225, 10.316], [1.297, 8.131, 5.404], [8.268, 5.825, 10.403], [4.021, 0.496, 9.77], [8.597, 4.931, 5.704], [10.369, 6.894, 14.46], [7.542, 2.086, 9.705], [2.663, 2.904, 12.137], [0.085, 3.268, 6.316], [8.482, 6.188, 12.871], [6.074, 6.7, 11.518], [8.351, 9.051, 7.56], [9.152, 0.88, 8.146], [5.559, 10.349, 6.937], [6.756, 4.375, 12.479], [0.621, 6.61, 12.077], [2.138, 6.81, 7.58], [9.733, 9.48, 9.904], [2.595, 2.421, 10.558], [6.218, 1.885, 11.904], [1.884, 4.324, 12.203], [9.245, 4.48, 8.288], [2.243, 1.184, 7.97], [7.773, 6.522, 7.655], [9.823, 7.085, 12.9], [4.657, 7.434, 11.922], [9.147, 3.828, 6.78], [1.614, 5.299, 5.521], [5.554, 3.35, 12.035], [8.038, 7.598, 5.318], [1.598, 0.23, 5.568], [6.657, 4.666, 8.915], [1.607, 3.85, 6.326], [4.051, 5.562, 8.838], [10.165, 6.702, 6.684], [6.602, 9.758, 5.797], [7.161, 1.047, 10.912], [1.216, 6.734, 6.245], [0.003, 0.77, 14.768], [9.395, 8.558, 12.406], [5.017, 9.726, 9.747], [2.69, 1.112, 6.401], [7.354, 5.762, 11.786], [3.329, 6.488, 11.755], [9.618, 9.874, 11.483], [4.481, 8.59, 10.762], [1.037, 0.58, 13.517], [8.066, 5.465, 8.836], [4.152, 3.082, 12.83], [8.459, 0.484, 11.685], [8.619, 6.443, 6.282], [5.19, 9.317, 8.169], [2.451, 5.576, 8.592], [8.099, 9.102, 5.948], [5.662, 4.065, 22.864], [4.193, 7.565, 24.252], [2.897, 2.318, 24.626], [9.591, 5.867, 20.804], [5.339, 9.315, 24.677], [1.615, 4.312, 15.341], [8.432, 1.999, 16.346], [8.192, 4.066, 22.674], [4.993, 4.643, 15.813], [6.779, 5.815, 23.155], [1.528, 2.318, 23.152], [9.618, 2.28, 20.697], [0.539, 6.036, 17.158], [1.855, 7.436, 19.064], [1.53, 9.317, 23.149], [0.498, 5.854, 19.302], [0.09, 2.315, 24.678], [3.139, 0.562, 20.541], [3.599, 1.329, 16.266], [2.898, 9.32, 24.624], [2.896, 5.821, 24.625], [4.192, 0.565, 24.254], [8.5, 4.068, 20.526], [4.619, 4.092, 18.784], [3.189, 4.079, 20.494], [7.078, 2.423, 21.045], [9.912, 4.109, 18.992], [1.827, 9.31, 20.988], [5.778, 9.385, 19.454], [2.942, 7.567, 22.667], [1.769, 5.7, 20.964], [5.337, 5.814, 24.677], [1.79, 2.413, 20.972], [8.147, 5.818, 24.631], [7.172, 3.94, 18.934], [5.834, 2.295, 19.395], [0.412, 4.067, 22.865], [7.053, 9.31, 21.085], [0.413, 7.567, 22.864], [0.091, 9.317, 24.677], [9.443, 7.566, 24.257], [7.059, 0.616, 19.268], [9.564, 9.376, 20.609], [5.813, 5.888, 19.251], [1.996, 3.999, 18.784], [7.83, 8.177, 17.12], [4.191, 4.064, 24.255], [8.193, 0.566, 22.672], [6.642, 6.109, 17.345], [8.149, 2.318, 24.632], [8.194, 7.565, 22.673], [0.602, 2.366, 19.214], [9.198, 4.582, 15.682], [6.78, 2.317, 23.157], [4.302, 9.354, 20.818], [1.409, 9.36, 16.78], [7.058, 5.82, 20.883], [2.942, 0.567, 22.668], [5.664, 0.567, 22.865], [9.445, 0.565, 24.256], [0.414, 0.566, 22.861], [1.528, 5.818, 23.151], [3.196, 7.566, 20.537], [5.339, 2.316, 24.682], [6.78, 9.316, 23.154], [8.499, 0.585, 20.598], [5.666, 7.566, 22.864], [9.442, 4.066, 24.258], [8.148, 9.319, 24.63], [8.506, 7.623, 20.568], [2.94, 4.067, 22.67], [0.09, 5.817, 24.679], [9.633, 7.452, 18.762], [4.582, 0.547, 18.868], [7.147, 7.818, 19.085], [4.303, 5.782, 20.72], [0.623, 9.281, 19.03], [0.645, 2.112, 17.035], [1.826, 0.683, 19.072], [9.749, 0.782, 18.578], [2.523, 8.899, 15.52], [2.586, 7.154, 15.4], [9.172, 9.68, 16.697], [4.319, 2.33, 20.728], [7.072, 4.071, 16.643], [7.207, 7.673, 15.407], [5.234, 0.566, 16.536], [5.977, 0.627, 15.017], [0.246, 5.42, 15.569], [2.025, 9.824, 14.005], [5.218, 6.9, 15.4], [4.205, 9.207, 16.05], [9.797, 0.964, 16.577], [4.664, 7.6, 19.005], [4.74, 7.784, 13.478], [5.898, 2.178, 17.231], [6.291, 9.575, 17.332], [3.382, 3.536, 16.771]]}, "structure_after_r2SCAN": {"cell_angstrom": [10.5, 10.5, 30.0], "elements": "O O O O O O O O O Si O O Si Si O Si Si Si O O O O O O O Si O O O O O Si O O O O O O O O O O Si Si Si O Si O O O Si O O O Si Si O O Si Si Si O Si O Si Si O O Si O Si Si O Hf O O O O O O O Hf Hf O O O Hf Hf O Hf O O O Hf Hf O Hf O O O Hf O O O O O O Hf O O O O Hf O O Hf O Hf Hf O O O O Hf O Hf O O O O O Hf O Hf Hf O Hf Hf O Hf O Hf O O O O O O Dy O O O W O O O Dy O W O W O Dy O W O O O O Dy", "tags": "10010001001010111010110111011000110111100011001000000010111011111011000022212112122111212112221111111212121121222111112212211211122222122122212211111111111111111111111111", "positions_angstrom": [[4.394, 2.922, 8.558], [7.977, 2.748, 6.946], [0.426, 9.484, 7.528], [1.987, 2.022, 13.061], [2.584, 2.646, 5.818], [4.185, 0.449, 6.279], [9.515, 9.741, 5.341], [1.626, 5.742, 9.928], [2.039, 4.202, 7.844], [7.746, 1.691, 8.141], [0.453, 0.271, 11.958], [6.371, 1.012, 7.684], [3.277, 1.844, 9.172], [0.568, 9.525, 5.902], [4.987, 4.128, 10.724], [5.076, 4.321, 9.145], [1.912, 5.912, 11.502], [9.56, 9.828, 8.316], [6.449, 10.288, 10.307], [1.297, 8.131, 5.404], [8.257, 5.893, 10.385], [4.021, 0.542, 9.757], [8.597, 4.931, 5.704], [10.533, 7.215, 14.351], [7.529, 2.139, 9.68], [2.734, 3.058, 12.091], [0.085, 3.268, 6.316], [8.532, 6.332, 12.852], [6.081, 6.783, 11.598], [8.351, 9.051, 7.56], [9.152, 0.88, 8.146], [5.559, 10.349, 6.937], [6.835, 4.448, 12.443], [0.602, 6.722, 11.976], [2.138, 6.81, 7.58], [9.726, 9.504, 9.894], [2.649, 2.539, 10.522], [6.207, 1.965, 11.879], [1.914, 4.447, 12.176], [9.245, 4.48, 8.288], [2.243, 1.184, 7.97], [7.773, 6.522, 7.655], [9.862, 7.258, 12.846], [4.657, 7.558, 11.907], [9.147, 3.828, 6.78], [1.614, 5.299, 5.521], [5.6, 3.448, 12.034], [8.038, 7.598, 5.318], [1.598, 0.23, 5.568], [6.657, 4.666, 8.915], [1.607, 3.85, 6.326], [4.051, 5.562, 8.838], [10.165, 6.702, 6.684], [6.602, 9.758, 5.797], [7.144, 1.118, 10.898], [1.216, 6.734, 6.245], [0.073, 1.067, 14.588], [9.425, 8.724, 12.387], [5.022, 9.781, 9.726], [2.69, 1.112, 6.401], [7.388, 5.864, 11.792], [3.331, 6.605, 11.777], [9.63, 10.01, 11.438], [4.479, 8.618, 10.681], [1.084, 0.749, 13.363], [8.066, 5.465, 8.836], [4.197, 3.247, 12.837], [8.456, 0.588, 11.652], [8.619, 6.443, 6.282], [5.19, 9.317, 8.169], [2.451, 5.576, 8.592], [8.099, 9.102, 5.948], [5.949, 4.663, 22.595], [4.479, 8.164, 23.982], [3.184, 2.917, 24.357], [9.859, 6.452, 20.596], [5.626, 9.914, 24.408], [1.955, 4.747, 15.186], [8.55, 2.42, 16.145], [8.478, 4.665, 22.405], [5.299, 5.168, 15.584], [7.066, 6.414, 22.885], [1.815, 2.917, 22.882], [9.894, 2.862, 20.454], [0.775, 6.495, 16.983], [2.115, 8.016, 18.816], [1.816, 9.916, 22.88], [0.747, 6.454, 19.098], [0.377, 2.914, 24.409], [3.399, 1.139, 20.266], [3.8, 1.826, 16.005], [3.184, 9.918, 24.354], [3.182, 6.42, 24.356], [4.479, 1.164, 23.985], [8.782, 4.643, 20.276], [4.916, 4.695, 18.554], [3.469, 4.657, 20.232], [7.355, 3.008, 20.772], [10.205, 4.696, 18.773], [2.105, 9.906, 20.709], [6.048, 9.962, 19.182], [3.229, 8.166, 22.397], [2.06, 6.275, 20.701], [5.624, 6.413, 24.407], [2.065, 2.998, 20.706], [8.433, 6.416, 24.361], [7.462, 4.488, 18.657], [6.105, 2.87, 19.141], [0.699, 4.666, 22.595], [7.324, 9.908, 20.805], [0.7, 8.166, 22.594], [0.377, 9.915, 24.408], [9.73, 8.165, 23.987], [7.318, 1.199, 18.978], [9.83, 9.956, 20.37], [6.081, 6.469, 19.017], [2.312, 4.489, 18.504], [8.057, 8.684, 16.858], [4.478, 4.663, 23.985], [8.479, 1.165, 22.403], [6.927, 6.663, 17.09], [8.435, 2.917, 24.362], [8.48, 8.164, 22.403], [0.872, 2.938, 18.964], [9.509, 4.894, 15.546], [7.066, 2.916, 22.887], [4.579, 9.935, 20.542], [1.683, 9.854, 16.584], [7.334, 6.393, 20.619], [3.229, 1.166, 22.399], [5.951, 1.166, 22.595], [9.732, 1.164, 23.986], [0.7, 1.165, 22.591], [1.814, 6.417, 22.881], [3.47, 8.156, 20.265], [5.626, 2.914, 24.412], [7.067, 9.915, 22.885], [8.767, 1.167, 20.321], [5.953, 8.164, 22.594], [9.729, 4.665, 23.989], [8.435, 9.918, 24.36], [8.773, 8.209, 20.318], [3.226, 4.666, 22.401], [0.376, 6.416, 24.41], [9.91, 8.006, 18.551], [4.838, 1.115, 18.587], [7.4, 8.378, 18.835], [4.586, 6.38, 20.465], [0.864, 9.854, 18.788], [0.784, 2.641, 16.759], [2.085, 1.264, 18.798], [9.984, 1.345, 18.384], [2.755, 9.27, 15.35], [2.842, 7.523, 15.429], [9.443, 10.145, 16.604], [4.593, 2.905, 20.458], [7.338, 4.575, 16.41], [7.43, 8.222, 15.135], [5.437, 1.107, 16.293], [6.193, 1.214, 14.78], [0.531, 5.77, 15.441], [2.064, 9.986, 13.796], [5.456, 7.378, 15.311], [4.425, 9.743, 15.781], [9.966, 1.455, 16.386], [4.921, 8.171, 18.713], [4.727, 8.105, 13.397], [6.029, 2.78, 16.971], [6.518, 10.11, 17.054], [3.733, 4.016, 16.57]]}, "notes_on_the_results": {"known_limit": "Where our DFT code holds a lanthanide's 4f shell in the core, it uses pslibrary's PAW files with an added f projector. That projector was set by agreement with VASP, so a repeat in VASP isn't wholly independent. "}, "run_times": ["melt and quench of 2 cells with the learned potential PET-MAD, 64 runs (170 atoms): 2,054 to 5,430 s each on 4 vCPUs (AMD EPYC, Intel Xeon).", "r²SCAN relaxation in our DFT code, 128 runs (170 atoms): 115 to 960 s each on 16 vCPUs (AMD EPYC, Intel Xeon).", "HSE06 single point in our DFT code, 4 runs (170 atoms): 704 to 1,156 s each on 16 vCPUs (AMD EPYC, Intel Xeon)."]}